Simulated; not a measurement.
{"formula": "AgTeI3", "space_group": "P1", "property": "Bader charges", "method": {"name": "r²SCAN+rVV10, with Bader's analysis of the density", "program": "our DFT code", "known_error": "In our tests on over 100 crystals, our DFT code's and VASP's mean charges of an element differed by 0.01 e in the median, and by about 0.3 e at most, in perchlorates, where our DFT code's match a calculation with all the electrons."}, "notes": ["Sites are numbered by element in the order of the structure's list, and are given only where an element's atoms differ by 0.05 e or more.", "A Bader charge is not an oxidation state: in a salt it's usually smaller, and in an alloy it also counts how the atoms share the space.", "Our own script averages the atoms' charges, and gives any maximum of the density on a bond between two like atoms of a non-metal or metalloid to those atoms.", "The values leave out spin–orbit coupling.", "The remaining notes are on the crystal's structure and ground state.", "r²SCAN+rVV10 puts Cu's and Ag's filled d levels too high, so such a compound's gap is typically 1 to 2 eV too narrow, and can close."], "caution": "The crystal's structure or ground state is in some doubt; see the notes after the results.", "structure": {"cell": {"a": 4.454, "b": 8.627, "c": 10.272, "alpha": 99.58, "beta": 97.64, "gamma": 93.19}, "sites": [["Ag", "1a", 0, 0, 0], ["Ag", "1a", 0.2583, 0.8609, 0.7553], ["Te", "1a", 0.4257, 0.456, 0.3747], ["Te", "1a", 1.1027, 0.274, 0.5246], ["I", "1a", 0.2021, 0.3278, 0.0964], ["I", "1a", 0.5571, 0.5839, 0.6748], ["I", "1a", 0.4805, 0.8006, 0.0228], ["I", "1a", 0.7867, 0.0558, 0.3157], ["I", "1a", 0.8077, 0.0704, 0.7303], ["I", "1a", 1.1096, 0.7242, 0.3574]], "relaxed_in": "r²SCAN+rVV10", "starting_structure": "a calculated one from the Alexandria database"}, "values": {"mean_charges_e": {"Ag": 0.36, "Te": 0.4, "I": -0.25}, "charges_of_unlike_sites_e": {"Te1": 0.52, "Te2": 0.27, "I1": -0.25, "I2": -0.29, "I3": -0.34, "I4": -0.16, "I5": -0.35, "I6": -0.12}, "mean_basin_volumes_Å3": {"Ag": 22.6, "Te": 31.8, "I": 44.1}}, "ground_state": {"method": "r²SCAN+rVV10", "program": "our DFT code", "energy_above_hull_meV_per_atom": 57, "magnetic_order": "none"}, "notes_on_the_results": {"notes": ["The basins leave out 3% of the cell, where the density is under 0.001 electrons per bohr³.", "The remaining notes are on the crystal's structure and ground state.", "The crystal's relaxation moved far from the starting structure."]}, "run_times": {"this_property": ["Our DFT code, r²SCAN+rVV10 single point with Bader charges (10 atoms, 108 k-points): 49 s on 16 vCPUs (Intel Xeon)."]}}